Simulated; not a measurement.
{"formula": "Ag3Zn12Ga", "space_group": "P4/mmm", "property": "Bader charges", "method": {"name": "r²SCAN, with Bader's analysis of the density", "program": "our DFT code", "known_error": "In our tests on over 100 crystals, our DFT code's and VASP's mean charges of an element differed by 0.01 e in the median, and by about 0.3 e at most, in perchlorates, where our DFT code's match a calculation with all the electrons."}, "notes": ["Sites are numbered by element in the order of the structure's list, and are given only where an element's atoms differ by 0.05 e or more.", "A Bader charge is not an oxidation state: in a salt it's usually smaller, and in an alloy it also counts how the atoms share the space.", "Our own script averages the atoms' charges, and gives any maximum of the density on a bond between two like atoms of a non-metal or metalloid to those atoms.", "Electrons between the atoms, as in an electride, count as an atom's unless the density has a maximum there."], "structure": {"cell": {"a": 3.889, "c": 15.785}, "sites": [["Ag", "1a", 0, 0, 0], ["Ag", "2g", 0, 0, 0.2491], ["Zn", "1c", 0.5, 0.5, 0], ["Zn", "1d", 0.5, 0.5, 0.5], ["Zn", "2h", 0.5, 0.5, 0.2478], ["Zn", "4i", 0, 0.5, 0.1241], ["Zn", "4i", 0, 0.5, 0.3752], ["Ga", "1b", 0, 0, 0.5]], "relaxed_in": "r²SCAN", "starting_structure": "a calculated one from the Alexandria database"}, "values": {"mean_charges_e": {"Ag": -0.36, "Zn": 0.1, "Ga": -0.14}, "charges_of_unlike_sites_e": {"Zn1": 0.12, "Zn2": 0.05, "Zn3": 0.14, "Zn4": 0.12, "Zn5": 0.07}, "mean_basin_volumes_Å3": {"Ag": 17.8, "Zn": 14.1, "Ga": 16.5}}, "ground_state": {"method": "r²SCAN", "program": "our DFT code", "energy_above_hull_meV_per_atom": 60, "magnetic_order": "none"}, "run_times": {"this_property": ["Our DFT code, r²SCAN single point with Bader charges (16 atoms, 864 k-points): 17 s on 16 vCPUs (AMD EPYC)."]}}